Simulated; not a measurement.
{"material": "amorphous In₂₀Se₄₆S₂₀Te₁₄", "family": "infrared chalcogenide glasses", "design": {"base": "Se", "second": "Te", "second_percent": 14, "third": "In", "third_percent": 20, "fourth": "S", "fourth_percent": 20}, "nominal_atomic_percent": {"In": 20.0, "S": 20.0, "Se": 46.0, "Te": 14.0}, "method": "One cell of this glass, which learned potentials quenched from the melt and DFT then relaxed. One cell's values scatter about the glass's. The melts were cooled under a load, which was chosen to bring six trial glasses near their measured densities. So fast a quench leaves more disorder than a real glass has, and the composition may really crystallise or unmix. VASP then calculated the cells in r²SCAN+rVV10 at one k-point, without spin. A cell counts as relaxed if no force is over 0.15 eV/Å. A learned potential proposes how the ions follow a strain or a field, and directions in which it slides are pinned. That can leave one cell's modulus a fifth too high. The moduli are Voigt's averages, an upper bound. Neighbours are counted within 0.4 Å of the sum of their covalent radii but not across four-membered rings, and their means are over the atoms. The mean bond length averages each kind of bond's median. The formation energy is from the elements' crystals and molecules, whose runs had their own cutoff and k-meshes, with no correction. The electrons' responses are plain r²SCAN's. The spectrum is of independent electrons on a finer mesh, with the empty bands raised by HSE06's shift. Tauc's line is fitted where α is 100,000 to 400,000 per cm. The index is at 1550 nm, from that spectrum alone. The index leaves out the defects' absorption, below the Tauc gap or under 0.25 eV in r²SCAN. A nearly gapless cell's index can be a fifth from the others'.", "check_against_measurements": {"summary": "Against measurements on chalcogenide films and glasses, this method's mean error, and its root-mean-square error in a change, were: density 3% low and 4% (32 cases, and 1 with no value); Young's modulus 14% low and 20% (32 cases); index 7% high and 11% (18 cases); dielectric constant κ 4% high and 24% (8 cases, and 2 with no value); Tauc gap 22% low and 29% (27 cases). Over amorphous materials of all sorts, they were 1% high and 2% for 50 bond lengths, and 1% high and 13% for 53 coordination numbers. Between like materials the Tauc gap did no better than predicting no change. There were too few cases to judge dielectric constant κ. No formation energy or thermal conductivity was compared.", "properties": {"density": {"bar": "met", "least_change_taken_as_resolved": "10%"}, "Young's modulus": {"bar": "missed, with an error in a change of 20%, against a bar of 13% and 44% for predicting no change", "least_change_taken_as_resolved": "22%"}, "refractive index": {"bar": "missed, with an error in a change of 11%, against a bar of 3.5% and 22% for predicting no change", "least_change_taken_as_resolved": "13%"}, "mean bond length": {"bar": "missed, with an error in a change of 2.7% among films, against a bar of 2% and 22% for predicting no change", "least_change_taken_as_resolved": "4%"}, "mean coordination number": {"bar": "missed, with an error in a change of 13% (15% among films), against a bar of 10% and 69% for predicting no change", "least_change_taken_as_resolved": "17%"}}, "failed": {"Tauc gap, between like materials": "an error in a change of 29%, against a bar of 9% and 24% for predicting no change"}}, "atoms_in_the_cell": {"In": 20, "S": 20, "Se": 46, "Te": 14}, "density_g_per_cm3": 4.789, "youngs_modulus_gpa": 25.347, "mean_coordination": 2.86, "mean_bond_length_angstrom": 2.589, "formation_energy_ev_per_atom": -0.213, "bulk_modulus_gpa": 19.455, "shear_modulus_gpa": 9.879, "failures": [], "structure_from_the_learned_potential": {"cubic_cell_side_angstrom": 14.194, "positions_angstrom": {"In": [[11.784, 3.999, 2.107], [1.021, 8.81, 10.944], [2.147, 2.546, 1.51], [1.215, 10.116, 4.161], [2.295, 11.68, 0.993], [6.357, 4.559, 6.74], [9.671, 0.839, 4.141], [0.4, 8.756, 7.455], [2.143, 11.69, 7.642], [6.18, 2.346, 4.078], [6.229, 13.915, 1.241], [4.397, 9.373, 2.629], [3.494, 5.836, 1.581], [11.223, 6.963, 8.358], [12.212, 8.353, 5.037], [3.933, 12.615, 4.569], [10.558, 7.142, 1.967], [3.193, 4.451, 4.592], [9.733, 4.709, 5.662], [8.624, 4.995, 9.907]], "S": [[12.944, 2.228, 0.836], [2.748, 6.871, 11.41], [3.709, 10.12, 4.956], [5.662, 9.507, 11.199], [10.982, 5.025, 10.737], [12.007, 12.08, 4.269], [4.817, 0.34, 3.23], [3.798, 6.725, 3.866], [0.153, 1.838, 10.504], [3.565, 13.487, 6.884], [10.104, 9.466, 1.225], [8.746, 6.199, 7.757], [4.359, 3.527, 2.39], [0.713, 12.619, 9.641], [1.638, 4.716, 0.479], [10.184, 7.134, 4.454], [6.229, 11.436, 11.274], [0.174, 11.114, 6.325], [11.89, 9.125, 7.373], [14.064, 7.138, 9.319]], "Se": [[6.926, 7.218, 1.063], [2.605, 10.615, 12.426], [12.168, 5.128, 6.789], [8.185, 2.536, 10.611], [4.799, 7.611, 0.166], [6.677, 10.078, 6.205], [5.267, 6.495, 8.06], [12.693, 10.263, 3.227], [5.453, 1.376, 13.471], [0.656, 4.072, 4.522], [1.606, 12.712, 3.319], [0.51, 7.592, 5.1], [6.421, 3.405, 14.05], [1.925, 9.122, 1.734], [7.386, 4.819, 4.359], [13.933, 11.951, 0.148], [7.75, 0.925, 6.01], [9.285, 11.509, 8.296], [12.405, 3.219, 13.093], [9.466, 4.9, 1.365], [8.921, 9.769, 6.657], [2.612, 0.498, 14.085], [11.4, 12.207, 7.716], [2.674, 9.419, 8.671], [10.82, 10.475, 12.019], [13.547, 8.857, 13.155], [8.398, 2.798, 7.32], [11.101, 0.25, 6.861], [9.681, 12.398, 11.127], [7.082, 6.35, 11.516], [10.855, 7.264, 10.895], [6.874, 8.382, 3.167], [6.775, 11.974, 4.777], [12.634, 6.754, 13.475], [3.049, 6.044, 7.561], [8.037, 1.583, 2.243], [4.477, 2.815, 6.139], [3.597, 3.57, 10.995], [10.47, 12.843, 2.849], [0.379, 3.353, 12.088], [4.955, 11.481, 0.972], [11.322, 2.843, 4.423], [13.609, 11.03, 10.357], [13.103, 6.379, 1.678], [8.329, 12.885, 14.067], [7.614, 8.459, 10.597]], "Te": [[0.858, 1.604, 3.767], [8.952, 9.192, 13.214], [8.738, 3.437, 12.918], [11.189, 0.123, 11.658], [0.318, 13.994, 13.094], [5.767, 0.698, 9.535], [8.395, 10.677, 2.888], [9.855, 0.661, 14.15], [1.863, 5.345, 9.859], [12.957, 3.27, 8.693], [5.281, 12.26, 9.055], [3.054, 1.543, 9.566], [2.593, 12.833, 11.359], [13.493, 1.163, 7.038]]}}, "structure_relaxed_by_dft": {"cubic_cell_side_angstrom": 14.256, "positions_angstrom": {"In": [[11.778, 4.046, 2.071], [1.07, 8.833, 10.974], [2.329, 2.585, 1.487], [1.212, 10.167, 4.171], [2.359, 11.947, 1.111], [6.371, 4.634, 6.745], [9.69, 0.786, 4.242], [0.358, 8.753, 7.474], [2.056, 11.724, 7.673], [6.208, 2.386, 4.121], [6.213, 14.041, 1.307], [4.419, 9.493, 2.686], [3.482, 5.958, 1.497], [11.216, 6.91, 8.386], [12.261, 8.364, 5.06], [3.996, 12.742, 4.665], [10.598, 7.221, 1.999], [3.22, 4.563, 4.577], [9.755, 4.711, 5.662], [8.628, 4.883, 9.898]], "S": [[12.864, 2.207, 0.791], [2.828, 6.933, 11.429], [3.707, 10.226, 5.022], [5.682, 9.329, 11.036], [10.994, 4.911, 10.796], [12.05, 12.113, 4.292], [4.696, 0.469, 3.247], [3.671, 6.882, 3.805], [0.312, 1.735, 10.505], [3.554, 13.548, 7.05], [10.065, 9.553, 1.225], [8.747, 6.206, 7.776], [4.436, 3.688, 2.397], [0.529, 12.579, 9.66], [1.67, 4.708, 0.39], [10.182, 7.17, 4.485], [6.205, 11.258, 11.268], [0.111, 11.137, 6.328], [11.955, 9.092, 7.443], [14.165, 7.049, 9.393]], "Se": [[6.96, 7.305, 1.135], [2.592, 10.763, 12.512], [12.202, 5.081, 6.836], [8.216, 2.424, 10.713], [4.904, 7.692, 0.104], [6.719, 10.329, 6.197], [5.228, 6.567, 8.045], [12.733, 10.298, 3.232], [5.443, 1.508, 13.599], [0.649, 4.116, 4.499], [1.595, 12.822, 3.473], [0.516, 7.622, 5.092], [6.542, 3.475, 14.142], [1.989, 9.306, 1.695], [7.4, 4.883, 4.356], [14.0, 12.073, 0.253], [7.73, 0.894, 6.105], [9.391, 11.513, 8.38], [12.536, 3.154, 13.058], [9.47, 4.988, 1.322], [8.947, 9.914, 6.62], [2.603, 0.409, 14.192], [11.444, 12.322, 7.745], [2.642, 9.433, 8.703], [10.79, 10.414, 12.064], [13.731, 8.806, 13.218], [8.394, 2.847, 7.325], [11.136, 0.316, 6.875], [9.794, 12.418, 11.192], [7.097, 6.227, 11.55], [10.915, 7.149, 10.96], [6.883, 8.532, 3.213], [6.797, 12.233, 4.747], [12.711, 6.751, 13.521], [3.025, 6.087, 7.542], [8.043, 1.549, 2.322], [4.469, 2.89, 6.145], [3.814, 3.641, 11.13], [10.563, 12.93, 2.843], [0.514, 3.244, 12.095], [4.999, 11.609, 0.987], [11.331, 2.858, 4.384], [13.598, 10.921, 10.395], [13.14, 6.399, 1.706], [8.295, 12.999, 14.062], [7.714, 8.316, 10.658]], "Te": [[0.783, 1.705, 3.651], [8.9, 9.18, 13.266], [8.881, 3.366, 13.004], [11.293, 0.065, 11.807], [0.259, 14.082, 13.212], [5.964, 0.45, 9.919], [8.451, 10.8, 2.858], [9.873, 0.633, 0.026], [1.877, 5.426, 9.912], [13.281, 3.215, 8.661], [5.125, 12.199, 9.159], [3.455, 1.717, 9.608], [2.441, 12.894, 11.337], [13.583, 1.132, 6.925]]}}, "run_times": ["melt and quench on a learned NEP in LAMMPS, and an anneal on PET-MAD-S 1.6, 6 runs (100 atoms): 1,247 to 2,038 s each on 4 vCPUs (AMD EPYC).", "r²SCAN+rVV10 relaxation in VASP, 6 runs (100 atoms): 673 to 2,345 s each on 16 vCPUs (AMD EPYC, Intel Xeon).", "r²SCAN response to a field in VASP, with no result, 2 runs: 84 to 105 s each on 16 vCPUs (AMD EPYC, Intel Xeon).", "r²SCAN+rVV10 elastic constants in VASP, 6 runs (100 atoms): 930 to 1,935 s each on 16 vCPUs (AMD EPYC).", "HSE06 levels in VASP, 4 runs (100 atoms): 200 to 1,627 s each on 16 vCPUs (AMD EPYC).", "r²SCAN optical spectrum in VASP, 4 runs (100 atoms): 549 to 926 s each on 16 vCPUs (AMD EPYC).", "r²SCAN response to a field in VASP, 2 runs (100 atoms): 3,056 to 3,210 s each on 16 vCPUs (AMD EPYC).", "r²SCAN+rVV10 force constants in VASP, 2 runs (100 atoms): 490 to 653 s each on 16 vCPUs (AMD EPYC, Intel Xeon)."]}